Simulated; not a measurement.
{"formula": "ZnPdGaO4", "space_group": "C2/m", "property": "surface energy and work function", "of": {"face": "(1 1 0)", "terminations": ["Pd, with Zn at 0.60 Å beneath it as cut", "Zn, with 4 O at 0.74 Å beneath it as cut"]}, "method": {"name": "r²SCAN on a slab", "program": "dft", "known_error": "In our r²SCAN tests on four faces of Fe and Ni, work functions were 0.25 to 1.0 eV too low, and Fe's mean surface energy matched measurement; other magnets' are untested."}, "notes": ["The slab was started in the crystal's magnetic order, and no other was tried at the face.", "The surface stress is rough: in our test on one face of a metal, it went from 0.8 to 1.9 N/m with the mesh and the thickness.", "The moments are sizes, for each element's outermost atoms, however deep those lie. Each is within a sphere whose radius is about 0.4 of its atom's shortest bond, so a change in that bond at the face changes the value by that alone.", "The cut breaks 9.6 Pd–O (2.03 to 2.21 Å) and 6.4 Zn–O (2.00 Å) bonds per nm², for the two new faces together.", "The slab's two sides differ, so its energy and stress are their means, and any pair of numbers is in the order of the terminations.", "The slab is bare and stoichiometric. A learned potential (PET-OMat) chose its cut and starting positions, from which r²SCAN relaxed it, with its middle held. A reconstruction may have been missed, and no other thickness was tried.", "The remaining notes are on the crystal's structure and ground state.", "Without a U, r²SCAN can turn an insulating oxide or halide with moments into a metal.", "r²SCAN can give a metal moments that are too large, or that the real one lacks, and can choose the wrong order."], "structure": {"cell": {"a": 10.256, "b": 6.074, "c": 6.03, "beta": 125.04}, "sites": [["Zn", "4i", 0.3789, 0, 0.6223], ["Pd", "4e", 0.25, 0.25, 0], ["Ga", "2a", 0, 0, 0], ["Ga", "2c", 0, 0, 0.5], ["O", "4i", 0.2276, 0, 0.7138], ["O", "4i", 0.236, 0, 0.2144], ["O", "8j", 0.0091, 0.2236, 0.7611]], "relaxed_in": "r²SCAN", "starting_structure": "a calculated one from the Alexandria database", "slab": {"atoms": 84, "thickness_A": 14.8, "surface_cell": {"a": 6.03, "b": 10.36, "gamma": 90.8}}}, "values": {"mean_surface_energy_J_per_m2": 1.02, "work_function_eV": [3.27, 5.99], "mean_tensile_surface_stress_averaged_over_directions_N_per_m": 0.3, "outer_atoms_move_out_from_slab_middle_A": [{"Pd": 0.33}, {"Zn": -0.62}], "moment_within_spheres_of_topmost_atoms_μB": [{"Pd": 0.6}, {"Pd": 0.0}], "their_moment_within_spheres_in_the_crystal_μB": [{"Pd": 0.54}, {"Pd": 0.54}]}, "ground_state": {"method": "r²SCAN", "program": "dft", "energy_above_hull_meV_per_atom": 84, "magnetic_order": "antiferromagnetic"}, "notes_on_the_results": {"notes": ["Another cut of this face gives 0.94 J/m².", "The remaining notes are on the crystal's structure and ground state.", "The crystal's relaxation began in space group Imma with 14 atoms in the primitive cell, and didn't keep that symmetry."]}, "run_times": {"this_property": ["The learned potential PET-OMat, first guess at the structure, which DFT may not use (28 atoms): 12 s on 4 vCPUs (AMD EPYC).", "The learned potential PET-OMat, screening and relaxations of candidate slabs, 4 runs: from 2.7 min (at most 96 atoms, 1 face) to 8.2 min (at most 146 atoms, 6 faces) on 16 vCPUs, summing to 19 min.", "r²SCAN relaxation in a fixed cell, 6 runs (84 atoms, 24 k-points, spin-polarised, cell with vacuum): from 12 min (7 steps) to 17 min (9 steps) on 16 vCPUs (Intel Xeon), summing to 90 min.", "r²SCAN single point, 9 runs (spin-polarised): from 3.0 min (28 atoms, 756 k-points) to 16 min (84 atoms, 54 k-points, cell with vacuum) on 16 vCPUs, summing to 92 min.", "r²SCAN single point with band energies, 3 runs (84 atoms, bands at 17 k-points, spin-polarised, cell with vacuum): from 17 min (54 k-points) to 24 min (45 k-points) on 16 vCPUs (Intel Xeon), summing to 61 min.", "Together these used 70 vCPU-hours.", "These runs were for 6 cuts of its faces together."]}}